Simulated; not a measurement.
{"formula": "Sr3Ga4O9", "space_group": "P-1", "property": "Seebeck coefficient against doping and temperature", "of": {"carriers": "holes"}, "method": {"name": "Boltzmann equation at a constant relaxation time, on r²SCAN's bands with spin–orbit coupling", "program": "The DFT code and BoltzTraP2 26.3.1", "known_error": "In our only tests with gaps over 1 eV in r²SCAN, on three oxides and TiCoSb, whose gaps reach 2.2 eV, it fell short of all 14 measured coefficients, typically by a third. Our checks add no k-points between the lines that a note describes, so a value can occasionally be off by several times what they show, above all where many bands cross near an edge, as in a supercell."}, "notes": ["Each mass is that of one parabolic band with as many holes and the same conductivity or Seebeck coefficient.", "The values without an axis are for grains of all orientations side by side. In so low a symmetry the axes are the conductivity's principal ones, which are found anew at each doping and temperature.", "While one sign of carrier conducts, the coefficient depends on how the relaxation time changes with energy, and not on its length. The second set of values has scattering in proportion to the density of states, which in doped crystals missed measurements by more, nearly always falling short, and sometimes had the wrong sign.", "Doping only moves the Fermi level in the static crystal's bands, which is crude at 10²¹ per cm³. Phonon drag and polarons are left out, and whether the crystal can be so doped or so heated isn't calculated.", "The remaining notes are on the crystal's structure and ground state.", "The gap in r²SCAN is typically 20 to 30% too narrow, by our tests."], "caution": "Some of these results are doubtful; see the notes after them.", "values": {"net_doping_per_cm3": [1e+18, 1e+19, 1e+20, 1e+21], "seebeck_coefficient_microvolt_per_K": {"300 K": [726, 527, 328, 122], "600 K": [788, 589, 391, 196], "900 K": [837, 639, 440, 246]}, "seebeck_coefficient_with_scattering_by_density_of_states_microvolt_per_K": {"300 K": [740, 542, 344, 149], "600 K": [795, 597, 398, 200], "900 K": [826, 628, 429, 230]}, "seebeck_coefficient_by_axis_microvolt_per_K": {"best conducting": {"300 K": [718, 520, 320, 112], "600 K": [768, 569, 371, 173], "900 K": [811, 612, 414, 218]}, "second": {"300 K": [730, 532, 332, 121], "600 K": [838, 640, 442, 248], "900 K": [875, 677, 478, 281]}, "third": {"300 K": [751, 552, 354, 157], "600 K": [791, 593, 394, 199], "900 K": [853, 654, 456, 264]}}, "conductivity_over_relaxation_time_1e18_per_ohm_m_s": {"300 K": [0.0018, 0.018, 0.18, 1.4], "600 K": [0.0011, 0.011, 0.11, 0.97], "900 K": [0.00084, 0.0084, 0.083, 0.78]}, "conductivity_over_relaxation_time_by_axis_1e18_per_ohm_m_s": {"best conducting": {"300 K": [0.0035, 0.035, 0.34, 2.7], "600 K": [0.0019, 0.019, 0.19, 1.6], "900 K": [0.0013, 0.013, 0.13, 1.2]}, "second": {"300 K": [0.0011, 0.011, 0.1, 0.87], "600 K": [0.00073, 0.0073, 0.072, 0.71], "900 K": [0.00069, 0.0069, 0.069, 0.68]}, "third": {"300 K": [0.00086, 0.0085, 0.084, 0.73], "600 K": [0.00066, 0.0066, 0.065, 0.58], "900 K": [0.00052, 0.0052, 0.052, 0.49]}}, "fermi_level_below_the_valence_band_top_eV": {"300 K": [-0.18, -0.12, -0.06, 0.0], "600 K": [-0.4, -0.28, -0.16, -0.03], "900 K": [-0.64, -0.46, -0.28, -0.09]}, "conductivity_mass_in_electron_masses": {"300 K": [16, 16, 16, 20], "600 K": [26, 26, 26, 29], "900 K": [34, 34, 34, 36]}, "seebeck_mass_in_electron_masses": {"300 K": [6.1, 6.0, 5.9, 4.6], "600 K": [4.9, 4.9, 4.9, 4.7], "900 K": [4.8, 4.8, 4.8, 4.7]}, "highest_power_factor_over_relaxation_time_1e10_W_per_m_K2_s": {"300 K": 2.8, "600 K": 3.7, "900 K": 4.7}, "doping_at_that_power_factor_per_cm3": {"300 K": 4e+20, "600 K": 1e+21, "900 K": 1e+21}, "seebeck_coefficient_at_that_power_factor_microvolt_per_K": {"300 K": 199, "600 K": 196, "900 K": 246}, "gap_of_these_bands_eV": 3.55}, "structure": {"cell": {"a": 6.752, "b": 8.037, "c": 9.721, "alpha": 85.1, "beta": 72.56, "gamma": 74.36}, "sites": [["Sr", "2i", 0.0587, 0.0521, 0.1889], ["Sr", "2i", 0.1855, 0.5684, 0.177], ["Sr", "2i", 0.3132, 0.2148, 0.4605], ["Ga", "2i", 0.2511, 0.7496, 0.4434], ["Ga", "2i", 0.3355, 0.5515, 0.7336], ["Ga", "2i", 0.3906, 0.1709, 0.8006], ["Ga", "2i", 0.4388, 0.8055, 0.919], ["O", "2i", 0.0195, 0.8168, 0.3761], ["O", "2i", 0.206, 0.3734, 0.7632], ["O", "2i", 0.2171, 0.7409, 0.6383], ["O", "2i", 0.2425, 0.0155, 0.8984], ["O", "2i", 0.292, 0.2423, 0.2027], ["O", "2i", 0.3016, 0.6359, 0.9123], ["O", "2i", 0.377, 0.5223, 0.371], ["O", "2i", 0.4104, 0.801, 0.1143], ["O", "2i", 0.4368, 0.8973, 0.3849]], "relaxed_in": "r²SCAN", "starting_structure": "a calculated one from the Materials Project"}, "ground_state": {"method": "r²SCAN", "program": "dft", "energy_above_hull_meV_per_atom": 0, "magnetic_order": "none"}, "notes_on_the_results": {"notes": ["The holes are so heavy that they may hop rather than move in bands, which the calculation assumes.", "The bands have a gap of 3.55 eV, against a gap of 3.55 eV without spin–orbit coupling.", "Within 0.3 eV of their top, the valence bands have maxima at the zone-boundary point k = (0.5, 0.5, 0.5) (one valley), at the zone-boundary point k = (0.5, 0.5, 0) (one valley, 0.08 eV lower), at the zone-boundary point k = (0.5, 0.5, 0) (one valley, 0.17 eV lower), at the zone-boundary point k = (0.5, 0, 0.5) (one valley, 0.20 eV lower) and further off at other points. Here k is in the reciprocal axes of the conventional cell. Valleys with a barrier of under 15 meV between them count as one. Where two bands cross, the interpolation can make the crossing look like a valley.", "The sums count the calculated bands' states within 1.2 eV of the band edges, with BoltzTraP2's limit on the Fermi function's argument (fd._FD_XMAX) set to 60. For the second set, our script finds the mean squared velocity at each energy in bins of 0.005 meV, on up to eight randomly shifted k-meshes.", "BoltzTraP2 interpolated the bands from 542 k-points that symmetry leaves distinct, and misses further points near the edges by about 1 meV. The crystal's lattice planes lie up to 9.3 Å apart, so each k-point near a band edge was put on a line of 12 across the zone, at right angles to those planes. As a check, the sums were repeated with lines of half as many, and with a Fourier series that is smoother from one line to the next, each time with other random shifts. That changes the given tables of Seebeck coefficients and conductivities by 2% or less, with a coefficient's size taken as at least 86 μV/K and at most 500.", "The highest power factor is sought among the dopings of 10¹⁷ to 10²¹ per cm³ that give the coefficient the carriers' own sign, and leave the Fermi level within 0.5 eV of the gap. At 600 and 900 K it is still rising at one of those limits."]}, "run_times": {"this_property": ["r²SCAN+SOC single point with band energies, 6 runs (32 atoms, 24 k-points): from 86 s (bands at 53 k-points) to 7.1 min (bands at 132 k-points) on 16 vCPUs, summing to 20 min.", "BoltzTraP2, band interpolation and Boltzmann transport, 3 runs (32 atoms, 26 bands): from 25 s (542 irreducible k-points) to 29 s (383 irreducible k-points) on 4 vCPUs (AMD EPYC), summing to 83 s.", "BoltzTraP2, band interpolation and search for valleys (32 atoms, 26 bands, 152 irreducible k-points): 3 s on 4 vCPUs (Intel Xeon).", "Together these used 5.3 vCPU-hours."]}}